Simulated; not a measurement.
{"formula": "K2CrSnBr6", "space_group": "P2_1/c", "property": "relaxed structure and formation energy", "method": {"name": "r²SCAN+U+rVV10 (U = 1 eV on Cr)", "program": "dft", "known_error": "On oxides and halides with a U in our tests, it missed measured formation enthalpies by 0.03 eV per atom and volumes by 2% on average. Its competing phases and elements may have used any of our builds. Put on one zero, their energies agreed within 0.13 meV per atom in nine of ten, but about one magnetic run in fifty ended in another state."}, "notes": ["A learned potential took the relaxation's first steps, and DFT finished it. No distortion of lower symmetry was looked for, except any that an order of spins or orbitals brings, so the crystal may be unstable against one.", "The values with spin–orbit coupling rest on a further run, with no atom moved and the spins started along c. All the others leave it out.", "The hull is built from a list of measured and predicted phases of these elements, in the same method. Most of those were relaxed by a learned potential and then loosely by DFT, which in a few left the potential's cell as it was.", "The energies of the metals with a U, and of O₂, F₂ and Cl₂, each have a shift that is fitted to measured formation enthalpies.", "A label such as Br1 counts that element's sites, in the structure's order.", "The formation energy is relative to bcc K, Cr's fitted energy, grey Sn and solid Br₂.", "Our list of phases has no other structure of this formula, so none was compared.", "In our tests on five chlorides and bromides, the gap in r²SCAN with a U was up to 1.5 eV too narrow.", "r²SCAN+U+rVV10 can choose the wrong magnetic order, or give one to a crystal that really has none."], "caution": "Some of these results are doubtful; see the notes after them.", "values": {"formation_energy_eV_per_atom": -1.317, "energy_above_hull_meV_per_atom": 29, "band_gap_eV": 0.32, "gap_is_direct": false, "least_direct_gap_eV": 0.53, "density_g_per_cm3": 3.92, "volume_Å3_per_atom": 30.87, "magnetic_order": "ferromagnetic", "kind_of_order_is_decided_in_this_method": false, "net_moment_μB_per_formula_unit": 4.0, "formation_energy_with_spin_orbit_eV_per_atom": -1.311, "band_gap_with_spin_orbit_eV": 0.31, "dimensions_of_bonding": 3, "is_polar": false, "nearest_neighbours_Å": {"Cr–Br": 2.55, "Sn–Br": 2.92, "K–Br": 3.26}, "neighbours": {"K": "8 Br at 3.26 to 3.69 Å [1 more Br at 4.34 Å]", "Cr": "6 Br (2 at 2.55, 2 at 2.70 and 2 at 2.78 Å) [CrBr₆ octahedron]", "Sn": "6 Br (2 at 2.92, 2 at 2.96 and 2 at 2.98 Å) [SnBr₆ octahedron]", "Br1": "1 Cr at 2.78 Å, 1 Sn at 2.92 Å and 3 K (1 at 3.26, 1 at 3.43 and 1 at 3.69 Å)", "Br2": "1 Cr at 2.70 Å, 1 Sn at 2.98 Å and 3 K (1 at 3.27, 1 at 3.40 and 1 at 3.60 Å)", "Br3": "1 Cr at 2.55 Å, 1 Sn at 2.96 Å and 2 K at 3.26 and 3.27 Å"}, "lowest_mixture_of_other_formulas": [{"formula": "KCrBr3", "space_group": "Pnma", "share_of_atoms": 0.5, "formation_energy_eV_per_atom": -1.38, "structure_is_by_analogy": true}, {"formula": "KSn2Br5", "space_group": "I4/mcm", "share_of_atoms": 0.4, "formation_energy_eV_per_atom": -1.143, "structure_is_from": "the Materials Project"}, {"formula": "KBr", "space_group": "Fm-3m", "share_of_atoms": 0.1, "formation_energy_eV_per_atom": -1.979, "structure_is_from": "the Materials Project"}], "energy_above_that_mixture_meV_per_atom": 29}, "structure": {"cell": {"a": 7.367, "b": 7.975, "c": 12.963, "beta": 125.85}, "sites": [["K", "4e", 0.2162, 0.0903, 0.7512], ["Cr", "2a", 0, 0, 0], ["Sn", "2d", 0.5, 0, 0.5], ["Br", "4e", 0.1211, 0.1995, 0.4461], ["Br", "4e", 0.2531, 0.6801, 0.4521], ["Br", "4e", 0.3408, 0.0234, 0.2311]], "relaxed_in": "r²SCAN+U+rVV10 (U = 1 eV on Cr)", "before_relaxation": {"source": "a calculated one from the Alexandria database", "space_group": "P2_1/c", "cell": {"a": 7.57, "b": 7.882, "c": 13.243, "beta": 124.45}, "sites": [["K", "4e", 0.2238, 0.0713, 0.7467], ["Cr", "2a", 0, 0, 0], ["Sn", "2d", 0.5, 0, 0.5], ["Br", "4e", 0.1384, 0.2162, 0.4544], ["Br", "4e", 0.2407, 0.6865, 0.455], ["Br", "4e", 0.3246, 0.0166, 0.2349]]}}, "notes_on_the_results": {"notes": ["Another state ties with parallel spins, which are shown by convention.", "Through its 6 Br, Cr shares corners with 6 Sn. Through its 6 Br, Sn shares corners with 6 Cr. That count leaves out K.", "The magnetic order is undecided, since the lowest states are too close to rank with confidence. The spins lie 7.4 Å or more apart and hardly couple, so they would be paramagnetic at all but the lowest temperatures.", "The gap depends on the order: in r²SCAN+U+rVV10 and on the same k-points, another state, with opposed spins and no net moment, has a gap that is 0.22 eV wider.", "Occupations of the d shells' natural orbitals, out of 1 for each spin, with U = 1 eV on Cr: Cr, majority 0.99 × 3, 0.97, 0.31 and minority 0.16, 0.10, 0.04 × 2, 0.03.", "The electrons with a U may settle in several states, and this is the lowest that a search found in this cell.", "The band gap is indirect, from the zone-boundary point k = (0.5, 0.5, −1) to the zone-boundary point k = (0.5, 0, −1). Both edges of the gap belong to the majority spin. The least direct gap within one spin lies at the zone-boundary point k = (0.5, 0.5, −1). Here k is in the reciprocal axes of the conventional cell."]}, "run_times": {"relaxation_and_ground_state": ["The learned potential PET-OMat, first guess at the structure, which DFT may not use (20 atoms): 10 s on 4 vCPUs (AMD EPYC).", "r²SCAN+U+rVV10 single point, 15 runs (spin-polarised): from 10 s (20 atoms, 24 k-points, light settings) to 79 s (40 atoms, 36 k-points) on 16 vCPUs (Intel Xeon), summing to 7.8 min.", "r²SCAN+U+rVV10 single point, 2 runs (20 atoms, 12 k-points, spin-polarised, light settings): 27 to 35 s each on 4 vCPUs (Intel Xeon).", "r²SCAN+U+rVV10 search for the lowest filling of the orbitals, 2 runs (20 atoms, 4 k-points, spin-polarised, light settings): 61 s to 7.0 min each on 4 vCPUs (Intel Xeon).", "r²SCAN+U+rVV10 relaxation (20 atoms, 36 k-points, spin-polarised, 9 steps): 86 s on 16 vCPUs (Intel Xeon).", "r²SCAN+U+rVV10 single point with band energies, 3 runs (20 atoms, spin-polarised): from 21 s (24 k-points, bands at 17 k-points) to 61 s (72 k-points, bands at 98 k-points) on 16 vCPUs (Intel Xeon), summing to 2.1 min.", "r²SCAN+U+rVV10+SOC single point with band energies (20 atoms, 24 k-points, bands at 17 k-points): 51 s on 16 vCPUs (Intel Xeon).", "Together these used 3.9 vCPU-hours."]}}